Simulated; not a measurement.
{"material": "amorphous Si₂₁Ge₁₅Te₅₆Se₈", "nominal_atomic_percent": {"Ge": 15.0, "Se": 8.0, "Si": 21.0, "Te": 56.0}, "how_its_cells_were_made": "A learned potential (a NEP) cooled 6 melts of about 100 atoms (starting temperature 1200 K) at 0.7 K/ps, under 0.3 GPa, and another, PET-MAD, annealed them. VASP, in r²SCAN+rVV10 without spin, then relaxed each glass's atoms and volume at 0 K. The melts were cooled under a load, which was chosen to bring six trial glasses near their measured densities. So fast a quench leaves more disorder than a real glass has, and the composition may really crystallise or unmix.", "cell": "Number 3 of 6. One cell's values scatter about the glass's.", "atoms_in_the_cell": {"Ge": 15, "Se": 8, "Si": 21, "Te": 56}, "structure": {"method": "A learned potential's quench, last relaxed in r²SCAN+rVV10 by our DFT code.", "cubic_cell_side_angstrom": 14.97, "positions_angstrom": {"Ge": [[10.64, 13.66, 4.36], [11.81, 13.88, 11.0], [12.94, 9.44, 13.63], [12.16, 5.8, 14.14], [3.37, 5.7, 11.42], [8.67, 2.4, 8.88], [12.37, 1.0, 9.71], [2.66, 7.78, 10.27], [8.16, 12.68, 8.21], [2.85, 13.57, 7.52], [14.07, 13.68, 14.67], [0.61, 14.47, 11.15], [8.67, 5.45, 1.26], [5.72, 11.63, 4.89], [7.92, 8.11, 4.18]], "Se": [[11.07, 12.1, 9.58], [7.11, 4.91, 14.33], [4.45, 2.89, 13.72], [14.9, 11.01, 3.89], [11.02, 2.28, 14.24], [4.49, 7.17, 2.6], [13.02, 5.1, 6.52], [10.44, 5.68, 12.51]], "Si": [[0.25, 10.91, 1.62], [12.32, 7.07, 5.5], [1.83, 11.66, 5.07], [6.36, 7.11, 10.17], [5.87, 6.73, 14.05], [4.1, 0.42, 10.95], [2.74, 8.8, 14.17], [10.85, 3.46, 12.25], [6.08, 6.41, 4.08], [12.25, 3.79, 0.48], [9.73, 11.54, 11.4], [2.93, 1.92, 12.32], [3.68, 3.58, 4.94], [14.86, 4.66, 5.11], [7.54, 14.41, 2.51], [9.56, 11.71, 3.46], [5.76, 8.09, 0.96], [13.82, 3.4, 3.34], [4.87, 1.17, 0.27], [7.89, 10.53, 4.68], [11.43, 10.6, 5.97]], "Te": [[9.83, 6.51, 5.21], [4.75, 13.9, 14.12], [14.06, 0.99, 4.2], [6.27, 14.7, 11.93], [7.47, 11.19, 10.37], [6.92, 0.44, 8.52], [12.25, 12.96, 6.29], [11.78, 7.88, 0.56], [7.49, 4.37, 7.58], [1.89, 9.63, 11.96], [3.28, 6.24, 14.08], [11.37, 3.9, 2.82], [3.69, 10.12, 4.27], [2.38, 14.05, 4.9], [4.45, 5.85, 5.96], [1.52, 3.12, 6.33], [0.61, 6.85, 8.89], [7.26, 4.39, 3.34], [7.3, 1.48, 0.99], [5.62, 4.8, 10.71], [10.31, 9.59, 12.82], [0.98, 8.54, 1.0], [14.72, 3.57, 0.95], [4.43, 1.67, 8.78], [1.53, 12.67, 0.38], [12.94, 8.96, 7.12], [5.31, 1.86, 5.38], [0.77, 1.01, 13.29], [9.1, 12.79, 1.24], [8.76, 2.37, 11.46], [9.02, 10.28, 6.95], [12.96, 3.19, 10.93], [14.75, 0.36, 8.83], [5.37, 13.19, 2.8], [2.81, 13.2, 10.76], [13.93, 12.63, 12.02], [12.16, 14.78, 2.52], [10.75, 1.31, 7.69], [14.45, 5.96, 12.86], [5.49, 12.17, 7.41], [8.23, 8.22, 1.52], [2.98, 1.19, 1.92], [1.86, 3.69, 10.81], [4.67, 8.44, 8.78], [4.67, 10.2, 0.11], [8.49, 0.13, 4.79], [6.46, 8.46, 12.3], [3.04, 3.88, 2.47], [8.47, 6.65, 8.85], [13.68, 7.24, 3.34], [9.96, 13.7, 12.77], [11.37, 9.98, 3.53], [13.59, 7.46, 10.65], [1.1, 6.81, 4.71], [12.87, 11.38, 0.65], [1.39, 11.27, 7.51]]}}, "density": {"method": "The volume that VASP's r²SCAN+rVV10 gave after the learned potential's quench.", "known_error": "It was about 4% under the measured density in 32 chalcogenide glasses and films.", "g_per_cm3": 4.68}, "thermal_conductivity": {"method": "Calculated by the harmonic theory of Allen and Feldman, in r²SCAN+rVV10 without spin, by our plane-wave PAW DFT code. That relaxed the cell's atoms again at its volume, to 0.003 eV/Å, and found its force constants by perturbation theory, at 300 eV and Γ. They were interpolated to 4×4×4 wavevectors, with the long-ranged forces of the Born charges. A mode's diffusivity sums its couplings to the others by the heat flux, and we gave that sum's delta function a Gaussian's standard deviation of 0.35 meV, which is four spacings of the lower half of the modes. The modes have Bose–Einstein statistics, and the structure is frozen at every temperature. Anharmonicity, the long free paths of sound waves, any electrons' heat and a film's interfaces are left out.", "known_error": "It usually reads low, and it failed its check on changes. For about 35 chalcogenide glasses and films at room temperature, it gave a median of about 0.75 of the measured value, and 0.6 to 1.15 for eight in ten. Most bulk selenides read about 0.7, as did Ge₂Sb₂Te₅, the best-measured film, while one laboratory's films and two Te-rich glasses mostly read high. It followed the changes among bulk Ge–Ga–Se glasses, but among like tellurides it did worse than assuming none. Other temperatures are unchecked, and many such glasses soften or crystallise below 600 K.", "at_300_k_w_per_m_k": 0.125, "along_x_y_and_z_at_300_k_w_per_m_k": [0.134, 0.122, 0.119], "by_temperature_w_per_m_k": {"100 K": 0.116, "150 K": 0.121, "200 K": 0.123, "250 K": 0.124, "300 K": 0.125, "400 K": 0.125, "500 K": 0.126, "600 K": 0.126}}, "dielectric_response": {"method": "Perturbation theory in r²SCAN+rVV10 by our DFT code, on one shifted k-point, with the ions' part from the harmonic modes at Γ. One soft mode can dominate that part in a cell.", "known_error": "These weren't checked against measurements, and defect levels in a quenched cell's gap can inflate them. In 99 chalcogenide cells the electronic constant was a median 6% above that of a method in VASP, and the static one 9%. In this cell, the program warned that the k-points may be too few for this response.", "electronic_dielectric_constant": 10.8, "static_dielectric_constant": 16.2, "mean_born_charges_e": {"Ge": 1.8, "Se": -1.69, "Si": 1.91, "Te": -0.95}}, "run_times": ["r²SCAN+rVV10 relaxation, perturbation theory with a field and Allen–Feldman sums in our DFT code (100 atoms): 1,212 s on 16 vCPUs (AMD EPYC)."]}